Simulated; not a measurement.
{"subject": "Segregation of O to the coincidence interface of Mo(110) with Ta-terminated WC-type TaN(0001)", "series": ["Guests at the coincidence interface of Mo(110) with Ta-terminated WC-type TaN(0001), in which the guest changes", "O at the interfaces of Mo (bcc), in which the other material or the faces that meet changes"], "method": "Plane-wave PAW r²SCAN, at a cutoff of 540 eV, with no spin–orbit coupling, zero-point energy or entropy. The periodic cell has 188 sites and one guest for every 1.05 nm² of the interface, 7.7 Å from its images. Its size is fixed, and its second interface, whose atoms are held, is 13.5 Å away across the Mo. The learned potential PET-MAD proposed forms at the interface from 108 starts. r²SCAN relaxed 10 of those forms, mostly the likeliest to be lowest. The perfect crystal, in a cell of 128 sites, was searched likewise. The starts had the guest both on sites and in holes, and an atom that it replaces goes to the perfect crystal. A guest beside a vacancy wasn't tried, and a large one may lie lower there. Nor was it tried on the sites of the TaN or inside that, where it may lie lower. Relaxations ran to 0.015 eV/Å, looser than the program's default, on 3 k-points with a Gaussian smearing of 0.25 eV. Each energy is a single point on 23 k-points, at a smearing of 0.15 eV, with a search for lower electronic states, extrapolated to no smearing. In those the program solves a few k-points and interpolates to the rest, which isn't its default, and the search's trials take a coarser mesh. The other cells' meshes are about as dense. The other methods are such single points on r²SCAN's lowest structures, scaled to their own volume of Mo: PBEsol (510 eV, lengths × 0.9932) and RPBE (510 eV, lengths × 1.008). Neighbours are an element's atoms up to 1.25 times as far as its nearest. A segregation energy is a form's energy less that of the guest's lowest form in the perfect crystal, so a negative one means that the interface binds it. Whether the guest would dissolve or precipitate isn't tested.", "known_errors": "In our tests on 6 cases at interfaces, twice the area moved the lowest segregation energy by 0.04 eV on average (8% of the mean size, and at most 0.11 eV), and the change in the work of separation by 0.07 eV on average (8% of the mean size, and at most 0.18 eV). Harder searches on other potentials found a form over 0.05 eV lower, in the bulk or at the interface, in none of 20 random cases, and on the faces in 4 of 20. None of those tests had a compound wire or SiO2. ", "lab_check": "Too few measurements could be compared to pass or fail our segregation energies at interfaces. Against the only one, a loosely measured enthalpy at Al's interface with Al₂O₃, r²SCAN bound the guest too weakly, by 57% of the measured size.", "clean_interface": {"method": "r²SCAN", "surface_cells_of_wire_and_partner": [15, 14], "angle_between_their_shortest_lattice_vectors_deg": 0.4, "wire_strain_percent": 0, "partner_principal_strains_percent": [1.4, -0.7], "wire_thickness_A": 13.5, "partner_thickness_A": 11.0, "wire_atoms_in_a_full_layer": 15, "wire_atoms_added_at_the_interface": 0, "wires_outer_layers": [{"atoms": 15, "spacing_from_the_partners_first_layer_A": 2.37}], "pairs_across_the_interface": {"Mo-N": {"shortest_A": 3.87}, "Mo-Ta": {"shortest_A": 2.72, "within_3.89_A": {"pairs_per_nm2": 53.2, "mean_A": 3.09}}}, "work_of_separation_J_m2": 5.8, "work_of_parting_one_layer_within_the_wire_J_m2": 6.04, "found_by": "learned potentials' searches over translations and the number of the wire's atoms, with the lowest forms relaxed in r²SCAN. The orientation and termination were chosen, and the interface was kept sharp."}, "in_the_perfect_crystal": [{"form": "interstitial", "r²SCAN": {"nearest_site_of_the_clean_cell_A": 1.61, "guest_to_neighbours_A": {"Mo": [1.93, 1.93, 2.07, 2.07]}, "guest_Voronoi_volume_A3": 9.9, "largest_move_of_the_host_A": 0.32, "guest_Bader_charge_e": -1.27}}, {"form": "in place of Mo", "r²SCAN": {"site_without_the_guest": {"neighbours": "14 Mo at a mean 2.91 Å", "Voronoi_volume_A3": 15.6}, "guest_off_that_site_A": 1.3, "guest_to_neighbours_A": {"Mo": [2.03, 2.18, 2.18, 2.19, 2.19]}, "guest_Voronoi_volume_A3": 13.4, "largest_move_of_the_host_A": 0.18, "guest_Bader_charge_e": -1.2, "above_the_lowest_eV": 0.32}}], "at_the_interface": [{"form": "interstitial, 0.3 Å from the plane, towards the TaN", "such_places_per_nm2": 0.95, "r²SCAN": {"nearest_site_of_the_clean_cell_A": 1.89, "guest_to_neighbours_A": {"Ta": [2.02, 2.06, 2.08], "Mo": [2.14, 2.18]}, "guest_Voronoi_volume_A3": 10.3, "largest_move_of_the_host_A": 0.17, "guest_Bader_charge_e": -1.36, "segregation_energy_eV": -2.62}}, {"form": "interstitial, 0.3 Å from the plane, towards the TaN", "such_places_per_nm2": 0.95, "r²SCAN": {"nearest_site_of_the_clean_cell_A": 1.86, "guest_to_neighbours_A": {"Ta": [2.01, 2.05, 2.1], "Mo": [2.14, 2.17]}, "guest_Voronoi_volume_A3": 10.3, "largest_move_of_the_host_A": 0.23, "guest_Bader_charge_e": -1.36, "segregation_energy_eV": -2.6}}, {"form": "interstitial, 0.3 Å from the plane, towards the TaN", "such_places_per_nm2": 0.95, "r²SCAN": {"nearest_site_of_the_clean_cell_A": 1.85, "guest_to_neighbours_A": {"Ta": [2.02, 2.06, 2.07], "Mo": [2.11, 2.22]}, "guest_Voronoi_volume_A3": 10.2, "largest_move_of_the_host_A": 0.23, "guest_Bader_charge_e": -1.36, "segregation_energy_eV": -2.54}}, {"form": "interstitial, 0.3 Å from the plane, towards the TaN", "such_places_per_nm2": 0.95, "r²SCAN": {"nearest_site_of_the_clean_cell_A": 1.79, "guest_to_neighbours_A": {"Ta": [2.0, 2.03, 2.11], "Mo": [2.11, 2.22]}, "guest_Voronoi_volume_A3": 10.4, "largest_move_of_the_host_A": 0.3, "guest_Bader_charge_e": -1.35, "segregation_energy_eV": -2.48}}, {"form": "interstitial, on the plane", "such_places_per_nm2": 0.95, "r²SCAN": {"nearest_site_of_the_clean_cell_A": 1.95, "guest_to_neighbours_A": {"Ta": [2.02, 2.04, 2.11], "Mo": [2.09, 2.09], "N": [2.57]}, "guest_Voronoi_volume_A3": 9.9, "largest_move_of_the_host_A": 0.14, "guest_Bader_charge_e": -1.34, "segregation_energy_eV": -2.42}}, {"form": "interstitial, on the plane", "such_places_per_nm2": 0.95, "r²SCAN": {"nearest_site_of_the_clean_cell_A": 1.82, "guest_to_neighbours_A": {"Ta": [2.04, 2.05, 2.09], "Mo": [2.06, 2.13], "N": [2.58]}, "guest_Voronoi_volume_A3": 9.9, "largest_move_of_the_host_A": 0.24, "guest_Bader_charge_e": -1.35, "segregation_energy_eV": -2.4}}], "lowest_form": {"segregation_energy_eV": {"r²SCAN": -2.62, "PBEsol": -2.42, "RPBE": -2.29}, "agreement": "The methods agree on the sign. In r²SCAN, PBEsol and RPBE the interface binds the guest. They span 0.33 eV, or 13% of the largest."}, "cohesion": {"method": "The cell is parted between its two materials by 13 Å of vacuum, with a dipole correction, and relaxed. The change in the work of separation is the guest's energy on the faces less that in its lowest form at the interface (Rice and Wang's measure), so a positive one strengthens it and a negative one embrittles it. This is ideal brittle parting, with no plasticity, and it matters only as far as the guest gathers there. r²SCAN relaxed 4 of the potential's forms on the faces. The two materials stay joined at the cell's second interface.", "lab_check": "This sort missed its lab check, of the sign of a guest's effect on adhesion. With the guest in the lowest form that counted on either face, r²SCAN (in some cases r²SCAN+rVV10) had the right sign in 12 of 13 cases where it lowers a measured adhesion, and in 6 of 11 where it raises one (3 of 11 before we found values on oxides' faces unsound, and stopped counting them). With the guest kept on the wire's face those were 9 of 13 and 9 of 11. Most of the measurements are loose, and a bare face can be far more reactive than a real one.", "doubts": ["Some of these results are doubtful; see the notes after them."], "with_the_guest_on_the_face_of_the_wire": {"form": "added, 1.2 Å beyond the outermost plane of the face of Mo", "r²SCAN": {"guest_to_neighbours_A": {"Mo": [2.03, 2.03, 2.05]}, "largest_move_of_the_host_A": 0.13, "guest_Bader_charge_e": -1.13, "change_in_work_function_eV": 0.04, "segregation_energy_eV": -4.17}, "change_in_work_of_separation_eV_per_guest": {"r²SCAN": -1.55, "PBEsol": -1.71, "RPBE": -1.85}, "at_this_coverage": {"r²SCAN": {"J_m2": -0.24, "percent_of_the_clean_work": -4.1}}, "agreement": "The methods agree on the sign. In r²SCAN, PBEsol and RPBE it lowers the work of this parting, which isn't the easiest. They span 0.30 eV, or 16% of the largest."}, "with_the_guest_on_the_face_of_the_other_material": {"form": "added, 1.2 Å beyond the outermost plane of the face of TaN", "r²SCAN": {"guest_to_neighbours_A": {"Ta": [2.04, 2.06, 2.07], "N": [2.64]}, "largest_move_of_the_host_A": 0.04, "guest_Bader_charge_e": -1.24, "change_in_work_function_eV": -0.04, "segregation_energy_eV": -5.53}, "change_in_work_of_separation_eV_per_guest": {"r²SCAN": -2.9, "PBEsol": -2.93, "RPBE": -3.07}, "at_this_coverage": {"r²SCAN": {"J_m2": -0.44, "percent_of_the_clean_work": -7.6}}, "agreement": "The methods agree on the sign. In r²SCAN, PBEsol and RPBE it lowers the work of separation of the interface. They span 0.17 eV, or 6% of the largest."}, "notes_on_the_results": {"doubts": ["In r²SCAN, on the faces, the cell without the guest is magnetic, which may be an artefact."]}}, "structure": {"about": "The lowest form at the interface, relaxed in r²SCAN, in Å, from the guest outwards. The interface is normal to z.", "cell": [[0.0, 7.718, 0.0], [-13.643, 0.0, 0.0], [-0.869, -1.413, 24.556]], "atoms": "O 0.00 0.00 0.00; Ta -1.75 -0.55 0.84; Ta 0.34 1.86 0.82; Ta 1.45 -1.20 0.88; Mo -0.95 1.08 -1.58; Mo 0.01 -1.53 -1.55; Mo 1.90 1.13 -1.60; N -1.29 1.09 2.32; N 1.65 0.50 2.32; N -0.31 -1.68 2.35; Ta -0.65 -3.21 0.85; Mo -2.72 -1.52 -1.51; Mo 2.76 -1.45 -1.54; Ta -2.59 2.20 0.85; Ta 3.28 0.96 0.86; Mo 0.92 -0.17 -3.78; Mo -3.61 1.10 -1.49; Mo 0.92 3.64 -1.57; Ta 0.35 1.60 3.73; N 0.67 3.29 2.34; Ta -1.60 -0.61 3.74; Ta 1.32 -1.17 3.74; N -3.23 -1.18 2.34; Mo -1.81 -0.18 -3.75; N 2.64 -2.28 2.35; Mo -1.78 3.61 -1.51; Mo 0.01 2.40 -3.78; Ta 2.34 3.79 0.87; Ta -4.54 -0.12 0.85; Ta -3.57 -2.84 0.85; Mo -0.90 -2.75 -3.76; Ta 4.30 -1.86 0.86; Mo 4.58 1.20 -1.58; Mo 1.83 -2.73 -3.78; Ta -2.58 2.14 3.74; N 3.61 2.64 2.32; N -4.19 1.55 2.33; Ta -0.63 -3.36 3.74; N -2.25 -3.90 2.33; Ta 3.27 1.00 3.74; N 4.59 -0.15 2.31; Mo -2.72 2.41 -3.75; Mo 2.74 2.42 -3.79; Mo 3.66 -0.15 -3.80; N -1.27 1.04 5.18; N 1.64 0.49 5.18; Mo 3.67 3.73 -1.55; N -0.30 -1.71 5.18; Mo -5.44 -1.38 -1.49; Mo 5.49 -1.33 -1.55; Mo -4.53 -0.15 -3.72; Mo -3.63 -2.73 -3.73; Ta -4.53 -0.10 3.75; Ta -3.55 -2.84 3.75; Ta 2.30 -3.94 3.75; Ta 4.26 -1.77 3.75; Mo -4.52 3.72 -1.49; Ta -5.47 2.58 0.85; Ta 5.26 3.05 0.84; N 0.67 3.25 5.18; Mo -0.91 1.12 -5.99; Mo 0.00 -1.44 -5.99; N -3.22 -1.19 5.19; N 2.62 -2.28 5.19; Ta 6.23 0.30 0.84; Mo 1.83 1.13 -5.99; Mo 4.57 -2.71 -3.77; N -6.14 -0.70 2.32; N -5.16 -3.44 2.33; Mo -6.35 1.24 -1.50; N 5.57 -2.93 2.31; Mo -2.72 -1.45 -5.98; Mo 2.75 -1.44 -5.99; Ta 0.34 1.60 6.62; Ta -1.60 -0.61 6.63; N 3.60 2.66 5.18; Ta 1.32 -1.16 6.62; N -4.20 1.55 5.19; N -2.25 -3.93 5.19; N 4.57 -0.11 5.19; Ta -6.44 -2.43 0.85; Mo -5.44 2.43 -3.73; Mo -3.62 1.13 -5.97; Mo 5.48 2.44 -3.76; Mo 0.92 3.70 -5.99; Ta -5.50 2.64 3.75; Ta 5.22 3.18 3.74; N 6.53 2.04 2.31; Ta 6.20 0.42 3.74; Mo -1.81 3.70 -5.98; Mo 6.40 -0.13 -3.75; Ta -2.58 2.13 6.63; Ta -0.63 -3.36 6.63; Ta 3.27 1.01 6.63; Mo 6.39 3.82 -1.52; Mo 4.58 1.13 -5.99; Ta -6.47 -2.34 3.75; Mo -6.34 -2.71 -3.73; Mo 3.66 3.71 -5.99; Ta -4.52 -0.11 6.63; Ta 2.29 -3.93 6.62; Ta -3.55 -2.85 6.63; Ta 4.25 -1.76 6.63; N -6.15 -0.67 5.19; N -5.17 -3.42 5.19; N 5.55 -2.88 5.19; Mo -5.44 -1.44 -5.97; N -1.27 1.07 8.04; N 1.63 0.52 8.04; N -0.30 -1.67 8.04; Mo 5.49 -1.44 -5.98; Mo 0.92 -0.17 -8.22; Mo -4.53 3.71 -5.97; Mo -1.81 -0.16 -8.23; Mo 0.01 2.41 -8.22; N 6.52 2.08 5.19; N 0.66 3.29 8.04; Mo -0.90 -2.74 -8.23; N -3.22 -1.19 8.05; N 2.61 -2.26 8.04; Mo -6.34 1.14 -5.97; Mo 1.83 -2.73 -8.21; Mo 2.74 2.41 -8.20; Mo 3.66 -0.16 -8.20; Mo -2.72 2.42 -8.23; Ta -5.50 2.63 6.64; Ta 5.22 3.18 6.63; Ta 6.19 0.42 6.64; N 3.58 2.67 8.04; N -4.19 1.54 8.05; N -2.24 -3.92 8.04; N 4.57 -0.12 8.06; Mo -4.53 -0.15 -8.23; Mo -3.62 -2.72 -8.23; Mo 6.39 3.71 -5.97; Ta -6.47 -2.34 6.64; Ta 1.31 -1.07 9.51; Ta -1.61 -0.54 9.52; Ta 0.34 1.71 9.52; Mo 4.57 -2.73 -8.20; Ta -0.63 -3.26 9.52; Ta -2.58 2.16 9.52; Ta 3.26 1.02 9.51; Mo -5.43 2.43 -8.22; N -6.14 -0.71 8.07; Mo 5.49 2.42 -8.21; N -5.16 -3.45 8.06; N 5.55 -2.91 8.07; Mo 6.40 -0.15 -8.21; Ta 2.29 -3.88 9.50; Ta -4.50 -0.16 9.53; Mo 0.01 -1.47 -10.44; Ta -3.54 -2.86 9.52; Mo -0.90 1.11 -10.46; Ta 4.24 -1.81 9.51; N 6.53 2.04 8.07; Mo 1.84 1.10 -10.42; Mo -6.34 -2.72 -8.21; Mo 2.75 -1.46 -10.41; Mo -2.71 -1.44 -10.48; Mo 0.92 3.67 -10.43; Mo -3.61 1.14 -10.48; Mo -1.80 3.69 -10.47; Ta -5.47 2.54 9.53; Ta 5.23 3.09 9.52; Ta 6.22 0.31 9.53; Mo 4.57 1.13 -10.40; Mo 3.66 3.69 -10.40; Ta -6.44 -2.45 9.53; Mo 5.48 -1.43 -10.41; Mo -5.42 -1.42 -10.45; Mo -0.83 0.89 11.89; Mo -4.52 3.72 -10.47; Mo 0.06 -1.68 11.93; Mo 1.86 0.95 11.94; Mo -2.65 -1.62 11.85; Mo -6.34 1.15 -10.44; Mo 2.78 -1.60 11.90; Mo -3.56 1.00 11.84; Mo 0.96 -4.23 11.95; Mo -1.73 -4.24 11.86; Mo 6.39 3.72 -10.43; Mo 4.61 1.02 11.92; Mo -5.40 -1.49 11.85; Mo 3.69 -4.16 11.90; Mo 5.53 -1.50 11.93; Mo -4.48 -4.10 11.84; Mo -6.31 1.11 11.88; Mo -7.21 -4.04 11.91"}, "run_times": ["relaxations with the learned potential PET-MAD, which propose the guest's sites, 3 runs (128 to 188 atoms): 139 to 396 s each on 16 vCPUs (AMD EPYC).", "r²SCAN relaxation, 4 runs (128 to 129 atoms): 162 to 492 s each on 8 vCPUs (AMD EPYC).", "r²SCAN single point, with a search for lower electronic states, in the DFT code, 14 runs (128 to 189 atoms): 34 to 283 s each on one H200.", "PBEsol stresses of the perfect crystal, for its lattice, in the DFT code (1 atoms): 5 s on 16 vCPUs (AMD EPYC).", "PBEsol single point, with a search for lower electronic states, in the DFT code, 8 runs (128 to 189 atoms): 30 to 65 s each on one H200.", "RPBE stresses of the perfect crystal, for its lattice, in the DFT code (1 atoms): 4 s on 16 vCPUs (AMD EPYC).", "RPBE single point, with a search for lower electronic states, in the DFT code, 8 runs (128 to 189 atoms): 19 to 75 s each on one H200.", "r²SCAN relaxation, 7 runs (188 to 189 atoms): 13 to 26 s each on one H200.", "r²SCAN relaxation, 11 runs (188 to 189 atoms): 352 to 1,631 s each on 16 vCPUs (AMD EPYC, Intel Xeon)."]}